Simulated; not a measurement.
{"series": "Ions by the loss of O from Zr(O)Hₙ, in the gas", "what_changes": "the number of H ligands, n", "about": "These values are gathered from the members' own records, and the series may have further members that aren't given here. A pair of members is compared in the methods that have both. The methods disagree on it if two put it in opposite orders, each by more than any stated margin, and it's otherwise too close to tell if one is within that margin. Signs are counted likewise. A percentage is null where the mean size is within the margin. Agreement between methods doesn't show that they're right.", "quantities": [{"quantity": "the threshold at 0 K of dissociative attachment, with the electron on what is lost, in eV", "methods_and_checks": ["A threshold is the least energy that an electron has to bring for the parts at rest, with no barrier or resonance calculated, and a negative one means that the step gives out energy. Single points in PySCF, in a triple-zeta basis with diffuse functions (quadruple zeta for CCSD(T)), on ωB97X-D3(BJ) structures, with a shared spin–orbit shift and, unless the value is vertical, zero-point energy. A member may never have been made. Each ion has the lowest form that any start reached. Other isomers weren't searched for, and may lie lower. Thresholds of attachment aren't checked against measurements."], "members": [{"member": "e⁻ + ZrO → Zr + O⁻", "note": "The methods disagree on the spin of ZrO: the triplet is lower in PBE0-D3(BJ) and r²SCAN-D4, by up to 0.09 eV. The relaxed ZrO is taken as the singlet in every method. In ωB97M-V, ZrO is a mixture of spins (⟨S²⟩ is 0.49, against 0.00 for a pure singlet), and no energy is corrected for that. Its own record has more doubts.", "ωB97M-V": 6.13, "PBE0-D3(BJ)": 6.39, "r²SCAN-D4": 6.46, "B2GP-PLYP-D3(BJ)": 6.47, "CCSD(T)": 6.44}, {"member": "e⁻ + Zr(O)H → ZrH + O⁻", "note": "ωB97M-V is 0.38 eV from CCSD(T) for this value, so the main value is unsure. The doublet of ZrH lies too close to its quartet to be sure of its spin.", "ωB97M-V": 6.4, "PBE0-D3(BJ)": 6.34, "r²SCAN-D4": 6.38, "B2GP-PLYP-D3(BJ)": 6.78, "CCSD(T)": 6.78}, {"member": "e⁻ + Zr(O)H2 → ZrH2 + O⁻", "ωB97M-V": 6.38, "PBE0-D3(BJ)": 6.31, "r²SCAN-D4": 6.36, "B2GP-PLYP-D3(BJ)": 6.67, "CCSD(T)": 6.7}], "agreement": {"margin": 0.05, "all methods": {"on_each_member's_sign": {"agree": 3, "disagree": 0}, "on_each_pair's_order": {"agree": 0, "disagree": 2, "too_close_to_tell": 1}}, "PBE0-D3(BJ) against ωB97M-V": {"on_each_member's_sign": {"agree": 3, "disagree": 0}, "on_each_pair's_order": {"agree": 0, "disagree": 1, "too_close_to_tell": 2}, "mean_difference": 0.0433, "mean_absolute_difference_as_percent_of_the_mean_size": 2.1, "mean_absolute_difference_in_changes_between_members_as_percent_of_their_mean_size": 122.2}, "r²SCAN-D4 against ωB97M-V": {"on_each_member's_sign": {"agree": 3, "disagree": 0}, "on_each_pair's_order": {"agree": 0, "disagree": 2, "too_close_to_tell": 1}, "mean_difference": 0.0967, "mean_absolute_difference_as_percent_of_the_mean_size": 2.0, "mean_absolute_difference_in_changes_between_members_as_percent_of_their_mean_size": 129.6}, "B2GP-PLYP-D3(BJ) against ωB97M-V": {"on_each_member's_sign": {"agree": 3, "disagree": 0}, "on_each_pair's_order": {"agree": 2, "disagree": 0, "too_close_to_tell": 1}, "mean_difference": 0.337, "mean_absolute_difference_as_percent_of_the_mean_size": 5.3, "mean_absolute_difference_in_changes_between_members_as_percent_of_their_mean_size": 33.3}, "CCSD(T) against ωB97M-V": {"on_each_member's_sign": {"agree": 3, "disagree": 0}, "on_each_pair's_order": {"agree": 2, "disagree": 0, "too_close_to_tell": 1}, "mean_difference": 0.337, "mean_absolute_difference_as_percent_of_the_mean_size": 5.3, "mean_absolute_difference_in_changes_between_members_as_percent_of_their_mean_size": 25.9}}}, {"quantity": "the threshold at 0 K of dissociative ionisation, in eV", "methods_and_checks": ["A threshold is the least energy that an electron has to bring for the parts at rest, with no barrier or resonance calculated, and a negative one means that the step gives out energy. Single points in PySCF, in a triple-zeta basis with diffuse functions (quadruple zeta for CCSD(T)), on ωB97X-D3(BJ) structures, with a shared spin–orbit shift and, unless the value is vertical, zero-point energy. A member may never have been made. Each ion has the lowest form that any start reached. Other isomers weren't searched for, and may lie lower. The check that follows covers only the members that are marked as within it. On 16 measured thresholds of dissociative ionisation (of halomethanes, three hydrides and three carbonyls), ωB97M-V is off by a mean of 0.25 eV (2.1%), which passes the limit of 3% that was set beforehand, as do its trends."], "members": [{"member": "e⁻ + ZrO → Zr⁺ + O + 2 e⁻", "note": "The methods disagree on the spin of ZrO: the triplet is lower in PBE0-D3(BJ) and r²SCAN-D4, by up to 0.09 eV. The relaxed ZrO is taken as the singlet in every method. CCSD(T) is unsure, since its triples move it by 0.78 eV for this value. Its own record has more doubts.", "ωB97M-V": 14.16, "PBE0-D3(BJ)": 14.08, "r²SCAN-D4": 14.31, "B2GP-PLYP-D3(BJ)": 14.36, "CCSD(T)": 14.46}, {"member": "e⁻ + Zr(O)H → ZrH⁺ + O + 2 e⁻", "note": "ωB97M-V is 0.44 eV from CCSD(T) for this value, so the main value is unsure. CCSD(T) is unsure, since its triples move it by 0.67 eV for this value.", "ωB97M-V": 14.29, "PBE0-D3(BJ)": 14.36, "r²SCAN-D4": 14.68, "B2GP-PLYP-D3(BJ)": 14.67, "CCSD(T)": 14.73}, {"member": "e⁻ + Zr(O)H2 → ZrH2⁺ + O + 2 e⁻", "note": "CCSD(T) is unsure, since its triples move it by 0.61 eV for this value.", "ωB97M-V": 14.72, "PBE0-D3(BJ)": 14.71, "r²SCAN-D4": 15.01, "B2GP-PLYP-D3(BJ)": 15.0, "CCSD(T)": 15.06}], "agreement": {"margin": 0.05, "all methods": {"on_each_member's_sign": {"agree": 3, "disagree": 0}, "on_each_pair's_order": {"agree": 3, "disagree": 0}}, "PBE0-D3(BJ) against ωB97M-V": {"on_each_member's_sign": {"agree": 3, "disagree": 0}, "on_each_pair's_order": {"agree": 3, "disagree": 0}, "mean_difference": -0.00667, "mean_absolute_difference_as_percent_of_the_mean_size": 0.4, "mean_absolute_difference_in_changes_between_members_as_percent_of_their_mean_size": 26.8}, "r²SCAN-D4 against ωB97M-V": {"on_each_member's_sign": {"agree": 3, "disagree": 0}, "on_each_pair's_order": {"agree": 3, "disagree": 0}, "mean_difference": 0.277, "mean_absolute_difference_as_percent_of_the_mean_size": 1.9, "mean_absolute_difference_in_changes_between_members_as_percent_of_their_mean_size": 42.9}, "B2GP-PLYP-D3(BJ) against ωB97M-V": {"on_each_member's_sign": {"agree": 3, "disagree": 0}, "on_each_pair's_order": {"agree": 3, "disagree": 0}, "mean_difference": 0.287, "mean_absolute_difference_as_percent_of_the_mean_size": 2.0, "mean_absolute_difference_in_changes_between_members_as_percent_of_their_mean_size": 32.1}, "CCSD(T) against ωB97M-V": {"on_each_member's_sign": {"agree": 3, "disagree": 0}, "on_each_pair's_order": {"agree": 3, "disagree": 0}, "mean_difference": 0.36, "mean_absolute_difference_as_percent_of_the_mean_size": 2.5, "mean_absolute_difference_in_changes_between_members_as_percent_of_their_mean_size": 25.0}}}, {"quantity": "the threshold at 0 K of dissociative attachment, with the electron on what remains, in eV", "methods_and_checks": ["A threshold is the least energy that an electron has to bring for the parts at rest, with no barrier or resonance calculated, and a negative one means that the step gives out energy. Single points in PySCF, in a triple-zeta basis with diffuse functions (quadruple zeta for CCSD(T)), on ωB97X-D3(BJ) structures, with a shared spin–orbit shift and, unless the value is vertical, zero-point energy. A member may never have been made. Each ion has the lowest form that any start reached. Other isomers weren't searched for, and may lie lower. Thresholds of attachment aren't checked against measurements."], "members": [{"member": "e⁻ + ZrO → Zr⁻ + O", "note": "The methods disagree on the spin of ZrO: the triplet is lower in PBE0-D3(BJ) and r²SCAN-D4, by up to 0.09 eV. The relaxed ZrO is taken as the singlet in every method. In ωB97M-V, ZrO is a mixture of spins (⟨S²⟩ is 0.49, against 0.00 for a pure singlet), and no energy is corrected for that. Its own record has more doubts.", "ωB97M-V": 7.31, "PBE0-D3(BJ)": 7.15, "r²SCAN-D4": 7.28, "B2GP-PLYP-D3(BJ)": 7.65, "CCSD(T)": 7.52}, {"member": "e⁻ + Zr(O)H → ZrH⁻ + O", "note": "In the reference determinant of B2GP-PLYP-D3(BJ), ZrH⁻ is a mixture of spins (⟨S²⟩ is 2.27, against 2.00 for a pure triplet), which makes B2GP-PLYP-D3(BJ) less sure.", "ωB97M-V": 7.11, "PBE0-D3(BJ)": 7.09, "r²SCAN-D4": 7.27, "B2GP-PLYP-D3(BJ)": 7.47, "CCSD(T)": 7.23}, {"member": "e⁻ + Zr(O)H2 → ZrH2⁻ + O", "note": "In the reference determinant of B2GP-PLYP-D3(BJ), ZrH2⁻ is a mixture of spins (⟨S²⟩ is 1.32, against 0.75 for a pure doublet), which makes B2GP-PLYP-D3(BJ) less sure.", "ωB97M-V": 7.15, "PBE0-D3(BJ)": 7.07, "r²SCAN-D4": 7.22, "B2GP-PLYP-D3(BJ)": 7.47, "CCSD(T)": 7.23}], "agreement": {"margin": 0.05, "all methods": {"on_each_member's_sign": {"agree": 3, "disagree": 0}, "on_each_pair's_order": {"agree": 1, "disagree": 0, "too_close_to_tell": 2}}, "PBE0-D3(BJ) against ωB97M-V": {"on_each_member's_sign": {"agree": 3, "disagree": 0}, "on_each_pair's_order": {"agree": 2, "disagree": 0, "too_close_to_tell": 1}, "mean_difference": -0.0867, "mean_absolute_difference_as_percent_of_the_mean_size": 1.2, "mean_absolute_difference_in_changes_between_members_as_percent_of_their_mean_size": 70.0}, "r²SCAN-D4 against ωB97M-V": {"on_each_member's_sign": {"agree": 3, "disagree": 0}, "on_each_pair's_order": {"agree": 1, "disagree": 0, "too_close_to_tell": 2}, "mean_difference": 0.0667, "mean_absolute_difference_as_percent_of_the_mean_size": 1.2, "mean_absolute_difference_in_changes_between_members_as_percent_of_their_mean_size": 95.0}, "B2GP-PLYP-D3(BJ) against ωB97M-V": {"on_each_member's_sign": {"agree": 3, "disagree": 0}, "on_each_pair's_order": {"agree": 2, "disagree": 0, "too_close_to_tell": 1}, "mean_difference": 0.34, "mean_absolute_difference_as_percent_of_the_mean_size": 4.7, "mean_absolute_difference_in_changes_between_members_as_percent_of_their_mean_size": 20.0}, "CCSD(T) against ωB97M-V": {"on_each_member's_sign": {"agree": 3, "disagree": 0}, "on_each_pair's_order": {"agree": 2, "disagree": 0, "too_close_to_tell": 1}, "mean_difference": 0.137, "mean_absolute_difference_as_percent_of_the_mean_size": 1.9, "mean_absolute_difference_in_changes_between_members_as_percent_of_their_mean_size": 65.0}}}]}